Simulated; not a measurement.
{"formula": "Mg3Au5", "space_group": "Cmmm", "property": "optical response and colour of a metal", "method": {"name": "r²SCAN", "program": "dft", "known_error": "In our tests on 21 metals, its reflectance near 633 nm missed the measured one by 4 percentage points in the median, but by 19 to 28 in copper, TiN and AuAl₂, and in an earlier test by 38 in VN."}, "notes": ["The spectrum is that of independent particles, without local fields or spin–orbit coupling. The free electrons' damping isn't calculated, but taken as 0.1 eV. The transitions between bands are smeared by 0.1 eV, and their lifetimes, which would smooth peaks and dips, are left out.", "A reflectance is a flat surface's at normal incidence, and the colour is that of its mirror reflection in daylight. They and ε are means over polarisations. The film is free-standing and has that mean ε, and the sunlight is AM1.5G. The sphere is far smaller than the wavelength, and a value for a range is a mean over photon energy.", "r²SCAN puts the filled d bands of Au too high, so any transitions from them begin too low, in a true metal by some tenths of an eV.", "The lowest plasmon is taken as the first energy at which ε₁ rises through zero with an ε₂ under 2, or under 5 if that zero is sharp."], "structure": {"cell": {"a": 7.491, "b": 8.447, "c": 4.401}, "sites": [["Mg", "2a", 0, 0, 0], ["Mg", "4j", 0, 0.283, 0.5], ["Au", "2b", 0.5, 0, 0], ["Au", "4e", 0.25, 0.25, 0], ["Au", "4h", 0.2092, 0, 0.5]], "relaxed_in": "r²SCAN", "starting_structure": "a calculated one, made by putting other elements into a structure from the Materials Project or the Crystallography Open Database and relaxing it with the learned potential PET-OMat"}, "values": {"unscreened_plasma_energy_of_free_electrons_eV": 7.05, "least_unscreened_plasma_energy_over_polarisations_eV": 6.6, "polarisation_of_plasmon_and_onset": "none, as they are those of the mean ε", "lowest_plasmon_eV": null, "interband_onset_eV": null, "reflectance_percent": {"450 nm": 75, "550 nm": 81, "633 nm": 81, "650 nm": 81}, "permittivity_at_633_nm": {"ε1": -22, "ε2": 15}, "interband_ε2": {"0.5 eV": 76, "0.75 eV": 62, "1 eV": 41, "1.25 eV": 28, "1.5 eV": 25, "2 eV": 14, "3 eV": 5.0, "5 eV": 3.8}, "plasmonic_quality_−ε1/ε2_at_633_nm": 1.5, "colour_CIELAB": {"L*": 92, "a*": -2, "b*": 4, "C*": 5}, "sunlight_absorbed_by_an_opaque_piece_percent": 20, "daylight_through_a_10_nm_film_percent": 27, "width_of_hyperbolic_range_eV": 0.0, "absorption_of_a_small_sphere_in_water_um2_per_um3": {"400 to 700 nm": 17, "700 to 1350 nm": 2.4}, "mean_interband_ε2_from_800_to_2500_nm": 44}, "ground_state": {"method": "r²SCAN", "program": "dft", "energy_above_hull_meV_per_atom": 13, "magnetic_order": "none"}, "notes_on_the_results": {"notes": ["The free electrons' plasma energy is 7.05 eV (6.6 along a, 7.3 along b and 7.3 along c). The mean ε₁ first rises through zero at 7.87 eV, but with an ε₂ of 2.4 that is too damped to count as a plasmon. With such a loss a zero counts only if its width is under a fifth of its energy, and this one's width is more than that energy. The mean ε has no plasmon up to 21 eV.", "The mean ε₂ of the transitions between bands is already over 1 at 0.3 eV, the lowest energy that is looked at, so no onset is given.", "At 633 nm, depending on the polarisation, it reflects 79% along a, 81% along b and 82% along c, a contrast of 2 points by the unrounded values.", "The absorption of a small sphere of it in water has no strong, clear peak between 0.5 and 5 eV, but rises to 108 μm² per μm³ by 5 eV. The sphere's plasmon needs ε₁ near −3.5 and a small ε₂.", "From 7.77 eV to 7.94 eV, ε₁ is negative for one polarisation and positive for another. But to count as hyperbolic it has to be larger in size than ε₂ in both, and no such range is 0.05 eV wide. Within that stretch it comes nearest at 7.86 eV, where ε is −0.02 + 2.4i along a, −0.06 + 2.4i along b and 0.06 + 2.4i along c.", "The remaining notes are on the crystal's structure and ground state.", "Another structure of this formula, one built by analogy with a form of Mg₃Ag₅, in space group P4/mmm, lies 11 meV per atom below the crystal."]}, "run_times": {"this_property": ["r²SCAN single point with independent-particle optics (8 atoms, 448 k-points, 112-point k-mesh for the optics, 107 bands, k·p interpolation between the k-points): 57 s on 4 vCPUs (AMD EPYC)."]}}